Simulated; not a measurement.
{"material": "amorphous Nb₅₈Si₄₂ oxide", "nominal_atomic_percent": {"Nb": 17.63, "O": 69.6, "Si": 12.77}, "how_its_cells_were_made": "The learned potential PET-MAD-S 1.6 cooled 6 melts of about 102 atoms (starting temperature 3700 to 4400 K) at 82 to 97 K/ps, with its pressure corrected to DFT's, to 45% of their starting temperature, and then to 300 K in a few ps. VASP, in r²SCAN+rVV10 without spin, then relaxed each glass's atoms and volume at 0 K. Springs kept the hot anions from pairing. So fast a quench leaves more disorder than a real glass has, and the composition may really crystallise or unmix.", "cell": "Number 5 of 6. One cell's values scatter about the glass's.", "atoms_in_the_cell": {"Nb": 18, "O": 71, "Si": 13}, "structure": {"method": "A learned potential's quench, last relaxed in r²SCAN+rVV10 by our DFT code.", "cubic_cell_side_angstrom": 11.241, "positions_angstrom": {"Nb": [[0.89, 1.93, 6.09], [2.22, 9.07, 8.93], [9.48, 10.12, 1.41], [5.89, 0.36, 2.17], [5.39, 0.16, 10.05], [0.76, 3.83, 3.09], [6.97, 7.76, 5.84], [0.17, 5.25, 6.42], [2.02, 0.91, 9.23], [3.23, 4.41, 8.36], [5.89, 8.35, 8.72], [9.09, 2.04, 2.11], [1.89, 8.85, 1.31], [5.39, 3.39, 11.09], [0.97, 1.13, 1.51], [7.9, 4.23, 5.28], [4.72, 7.24, 2.98], [4.55, 2.33, 5.08]], "O": [[5.8, 7.7, 1.43], [5.6, 7.35, 7.18], [3.77, 3.62, 0.77], [11.12, 9.25, 4.87], [10.34, 1.21, 6.31], [6.25, 3.42, 5.1], [7.86, 0.34, 6.82], [1.76, 10.71, 1.92], [10.97, 2.77, 1.73], [10.65, 5.05, 2.8], [10.03, 4.68, 5.46], [5.7, 9.97, 2.7], [6.13, 2.39, 1.11], [8.68, 2.7, 3.69], [0.92, 3.46, 7.08], [4.64, 5.57, 2.18], [3.55, 11.06, 9.21], [9.59, 7.48, 9.4], [3.2, 8.31, 2.61], [2.43, 5.8, 7.03], [8.06, 9.02, 0.7], [5.09, 1.24, 3.62], [6.36, 9.65, 5.79], [10.54, 5.43, 8.08], [5.35, 0.96, 6.28], [1.58, 4.82, 4.87], [6.18, 7.47, 4.18], [8.72, 6.01, 1.2], [2.79, 2.64, 8.81], [0.26, 7.09, 6.06], [8.6, 3.37, 0.85], [7.26, 0.51, 10.17], [4.82, 4.56, 9.12], [11.09, 5.68, 10.62], [0.34, 2.49, 4.36], [7.47, 5.82, 6.14], [8.15, 5.3, 3.64], [10.47, 0.48, 2.31], [3.79, 6.35, 4.59], [9.09, 9.79, 3.24], [2.73, 9.21, 11.05], [4.01, 8.37, 8.9], [1.31, 1.46, 10.92], [9.61, 0.38, 0.02], [11.03, 9.2, 1.15], [1.62, 7.01, 0.7], [9.3, 1.38, 8.72], [1.38, 0.71, 7.51], [7.76, 8.4, 7.78], [2.31, 5.27, 9.82], [8.72, 5.0, 9.97], [2.11, 4.84, 2.26], [5.84, 9.5, 10.61], [8.41, 2.96, 6.69], [10.37, 9.05, 7.4], [9.91, 7.38, 3.18], [6.7, 7.36, 10.15], [3.96, 3.55, 3.63], [2.75, 1.76, 5.45], [6.57, 4.83, 0.08], [2.04, 2.24, 2.43], [5.23, 2.01, 9.75], [1.27, 7.56, 9.42], [4.77, 0.26, 0.57], [9.02, 10.02, 9.36], [1.06, 10.42, 9.48], [3.87, 4.05, 6.28], [8.75, 8.18, 5.33], [1.7, 9.09, 7.05], [7.85, 0.5, 1.98], [5.89, 10.37, 8.2]], "Si": [[9.75, 8.65, 4.17], [3.04, 5.3, 5.55], [8.96, 1.5, 7.11], [3.63, 4.29, 2.26], [9.22, 8.72, 8.46], [9.95, 5.91, 9.5], [0.29, 8.67, 6.35], [9.3, 5.95, 2.73], [1.32, 6.33, 10.52], [8.18, 4.82, 0.24], [6.35, 10.99, 6.7], [6.64, 8.36, 0.24], [8.83, 0.3, 9.84]]}}, "density": {"method": "The volume that VASP's r²SCAN+rVV10 gave after the learned potential's quench.", "known_error": "It was 4% from the measured density (root mean square) in 45 oxide glasses and dense films.", "g_per_cm3": 3.71}, "thermal_conductivity": {"method": "Calculated by the harmonic theory of Allen and Feldman, in r²SCAN+rVV10 without spin, by our plane-wave PAW DFT code. That relaxed the cell's atoms again at its volume, to 0.003 eV/Å, and found its force constants by perturbation theory, at 500 eV and Γ. They were interpolated to 4×4×4 wavevectors, with the long-ranged forces of the Born charges. A mode's diffusivity sums its couplings to the others by the heat flux, and we gave that sum's delta function a Gaussian's standard deviation of 1.2 meV, which is four spacings of the lower half of the modes. The modes have Bose–Einstein statistics, and the structure is frozen at every temperature. Anharmonicity, the long free paths of sound waves, any electrons' heat and a film's interfaces are left out.", "known_error": "It usually reads low, and it failed its check on films. For about 55 bulk oxide glasses at room temperature, it gave a median 0.8 of the measured value, and 0.65 to 1.1 for eight in ten. About a quarter of those were measured as diffusivities, which we multiplied by our own heat capacities. For 19 oxide and nitride films the median was 0.8 too, but that range was 0.5 to 1.6, and it predicted the changes between one laboratory's films no better than assuming none. In–Zn and In–Ga–Zn oxides read 0.45 to 0.75, and no oxide of Hf or Zr could be checked. Other temperatures are nearly unchecked, and the cold values can be much lower still, as Si₃N₄'s was at 100 K.", "at_300_k_w_per_m_k": 0.765, "along_x_y_and_z_at_300_k_w_per_m_k": [0.754, 0.774, 0.767], "by_temperature_w_per_m_k": {"100 K": 0.399, "150 K": 0.539, "200 K": 0.637, "250 K": 0.709, "300 K": 0.765, "400 K": 0.842, "500 K": 0.89, "600 K": 0.921}}, "dielectric_response": {"method": "Perturbation theory in r²SCAN+rVV10 by our DFT code, on a shifted 2×2×2 mesh, with the ions' part from the harmonic modes at Γ. One soft mode can dominate that part in a cell.", "known_error": "These weren't themselves checked against measurements. In 356 oxide cells both constants were a median 2% above those of a method in VASP, whose static constant erred by about 25% against measured oxides. That one was 1.6 to 1.8 times too high for five of nine films with much La or Zr, and only 0.4 to 0.6 of the four highest measured constants, those of Nb₂O₅, SrTa₂O₆, LaLuO₃ and a bismuth borate.", "electronic_dielectric_constant": 3.68, "static_dielectric_constant": 14.1, "mean_born_charges_e": {"Nb": 5.88, "O": -2.21, "Si": 3.95}}, "run_times": ["r²SCAN+rVV10 relaxation, perturbation theory with a field and Allen–Feldman sums in our DFT code (102 atoms): 555 s on 16 vCPUs (AMD EPYC)."]}